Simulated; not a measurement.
{"formula": "CaCoIr2Ga4", "space_group": "R-3m", "property": "relaxed structure and formation energy", "method": {"name": "r²SCAN", "program": "dft", "known_error": "On magnetic metals in our tests, it missed measured formation enthalpies by 0.08 eV per atom and volumes by 2% on average. Its competing phases and elements may have used any of our builds. Put on one zero, their energies agreed within 0.13 meV per atom in nine of ten, but about one magnetic run in fifty ended in another state."}, "notes": ["A learned potential took the relaxation's first steps, and DFT finished it. No distortion of lower symmetry was looked for, except any that an order of spins or orbitals brings, so the crystal may be unstable against one.", "The values with spin–orbit coupling rest on a further run, with no atom moved and the spins started along c. All the others leave it out.", "The hull is built from a list of measured and predicted phases of these elements, in the same method. Most of those were relaxed by a learned potential and then loosely by DFT, which in a few left the potential's cell as it was.", "In our tests the cohesive energies of 22 transition metals missed by 0.4 eV per atom on average, and a compound carries its elements' errors in proportion.", "The states at the Fermi level are averaged over about 0.1 eV.", "A label such as Ga1 counts that element's sites, in the structure's order.", "Our list of phases has no other structure of this formula, so none was compared.", "r²SCAN puts the magnetic metals Cr, Fe and Co too low in energy beside many of their compounds, so one that has been made can seem unstable, most of all where that element is among its competing phases. In our tests, the formation energies of CoSb, Co₂P, Zr₂Co, HfCo₂, FeGe, FeSi and Cr₃Si lay about 0.1 to 0.2 eV per atom above measured ones, but those of Pt's alloys with Cr or Fe (CrPt₃, FePt, FePt₃ and Fe₃Pt) lay about as far below.", "r²SCAN can give a metal moments that are too large, or that the real one lacks, and can choose the wrong order."], "caution": "Some of these results are doubtful; see the notes after them.", "structure": {"cell": {"a": 4.171, "c": 26.285}, "sites": [["Ca", "3a", 0, 0, 0], ["Co", "3b", 0, 0, 0.5], ["Ir", "6c", 0, 0, 0.2345], ["Ga", "6c", 0, 0, 0.1351], ["Ga", "6c", 0, 0, 0.4054]], "relaxed_in": "r²SCAN", "before_relaxation": {"source": "a calculated one from the Alexandria database", "space_group": "R-3m", "cell": {"a": 4.217, "c": 25.994}, "sites": [["Ca", "3a", 0, 0, 0], ["Co", "3b", 0, 0, 0.5], ["Ir", "6c", 0, 0, 0.2352], ["Ga", "6c", 0, 0, 0.1343], ["Ga", "6c", 0, 0, 0.4041]]}}, "values": {"formation_energy_eV_per_atom": -0.479, "energy_above_hull_meV_per_atom": 68, "cohesive_energy_eV_per_atom": 4.53, "band_gap_eV": 0.0, "states_at_fermi_level_per_eV_per_atom": 0.36, "unenhanced_sommerfeld_coefficient_mJ_per_K2_per_mol_of_atoms": 0.86, "density_g_per_cm3": 9.59, "volume_Å3_per_atom": 16.5, "magnetic_order": "antiferromagnetic", "kind_of_order_is_decided_in_this_method": true, "net_moment_μB_per_formula_unit": 0.0, "formation_energy_with_spin_orbit_eV_per_atom": -0.471, "band_gap_with_spin_orbit_eV": 0.0, "states_at_fermi_level_with_spin_orbit_per_eV_per_atom": 0.34, "dimensions_of_bonding": 3, "is_polar": false, "nearest_neighbours_Å": {"Co–Ga": 2.49, "Ir–Ga": 2.51, "Ca–Ga": 3.06}, "neighbours": {"Ca": "6 Ga at 3.06 Å and 6 Ir at 3.54 Å", "Co": "8 Ga (2 at 2.49 and 6 at 2.55 Å) and 6 Ir at 3.00 Å", "Ir": "7 Ga (3 at 2.51, 3 at 2.59 and 1 at 2.61 Å), 3 Co at 3.00 Å and 3 Ca at 3.54 Å", "Ga1": "3 Co at 2.55 Å, 4 Ir (3 at 2.59 and 1 at 2.61 Å) and 6 Ga (3 at 2.92 and 3 at 2.93 Å)", "Ga2": "1 Co at 2.49 Å, 3 Ir at 2.51 Å, 3 Ga at 2.92 Å and 3 Ca at 3.06 Å"}, "lowest_mixture_of_other_formulas": [{"formula": "Ca2Ir3Ga5", "space_group": "Ibam", "share_of_atoms": 0.417, "formation_energy_eV_per_atom": -0.667, "structure_is_by_analogy": true}, {"formula": "Ca2Ir3Ga9", "space_group": "Cmcm", "share_of_atoms": 0.292, "formation_energy_eV_per_atom": -0.627, "structure_is_by_analogy": true}, {"formula": "Ir3Ga5", "space_group": "P-4n2", "share_of_atoms": 0.167, "formation_energy_eV_per_atom": -0.517, "structure_is_from": "the Materials Project"}, {"formula": "Co", "share_of_atoms": 0.125}], "energy_above_that_mixture_meV_per_atom": 68}, "notes_on_the_results": {"notes": ["The formation energy is relative to fcc Ca, ferromagnetic fcc Co (lower in r²SCAN than its usual form), fcc Ir and α-Ga.", "A non-collinear magnetic order, of which none was calculated, is likely to be lower."]}, "run_times": {"relaxation_and_ground_state": ["The learned potential PET-OMat, first guess at the structure, which DFT may not use (8 atoms): 7 s on 4 vCPUs (Intel Xeon).", "r²SCAN single point, 5 runs (8 atoms): from 8 s (338 k-points, light settings) to 21 s (512 k-points, spin-polarised, light settings) on 4 vCPUs (AMD EPYC), summing to 72 s.", "r²SCAN single point, 8 runs (spin-polarised): from 11 s (16 atoms, 169 k-points, light settings) to 1.7 min (32 atoms, 200 k-points) on 16 vCPUs (AMD EPYC), summing to 5.7 min.", "r²SCAN relaxation, 3 runs (spin-polarised): from 16 s (8 atoms, 392 k-points, 5 steps) to 62 s (32 atoms, 75 k-points, 6 steps) on 16 vCPUs (AMD EPYC), summing to 1.9 min.", "r²SCAN single point with band energies (32 atoms, 200 k-points, bands at 141 k-points, spin-polarised): 3.7 min on 16 vCPUs (AMD EPYC).", "r²SCAN single point with density of states (32 atoms, 48 k-points, 384-point k-mesh for the density of states, spin-polarised): 91 s on 16 vCPUs (AMD EPYC).", "r²SCAN+SOC single point with density of states (32 atoms, 48 k-points, 384-point k-mesh for the density of states): 7.1 min on 16 vCPUs (AMD EPYC).", "Together these used 5.4 vCPU-hours."]}}